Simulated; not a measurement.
{"formula": "Na3Sn2ClF6", "space_group": "R-3c", "property": "the gap and the moments in a hybrid functional", "method": {"name": "a hybrid functional, starting from the crystal as relaxed in r²SCAN", "program": "dft", "settings": {"hybrid": "B3LYP"}, "run_in": "B3LYP", "as_run": ["The DFT code calculated the crystal as relaxed in r²SCAN, with no atom moved, in B3LYP, which has 20% exact exchange at every range, with parameters fitted to molecules."], "in_general": "Bands and any moments are made self-consistent in the hybrid from the ground state's magnetic order, with atoms held and without spin–orbit coupling. The less a crystal screens, the more exact exchange it needs. In our tests against 125 nonmagnetic solids' measured gaps, HSE06 was mostly nearer where PBE0 gave under 5 eV, which averaged 0.5 too wide. PBE0 was nearer above. Beyond 6.5 eV both fell short. The DFT code gives the levels and the moments, and our own scripts find the band edges among them."}, "notes": ["The DFT code calculated the crystal as relaxed in r²SCAN, with no atom moved, in B3LYP, which has 20% exact exchange at every range, with parameters fitted to molecules."], "structure": {"cell": {"a": 5.722, "c": 42.993}, "sites": [["Na", "6b", 0, 0, 0], ["Na", "12c", 0, 0, 0.1844], ["Sn", "12c", 0, 0, 0.1081], ["Cl", "6a", 0, 0, 0.25], ["F", "36f", 0.0434, 0.418, 0.3069]], "relaxed_in": "r²SCAN", "starting_structure": "a calculated one from the Materials Cloud three-dimensional crystals database, as copied in the data set Massive Atomic Diversity"}, "values": {"band_gap_by_B3LYP_in_eV": 4.69}, "notes_on_the_results": {"notes": ["Band gap (B3LYP): 4.69 eV, indirect, from the zone-boundary point k = (0, 0.5, 1) to a point near k = (0.32, 0.33, 1.12). The least direct gap is 4.92 eV, at a point near k = (0.27, 0.37, 0.93). r²SCAN's own gap is 3.66 eV, and its least direct gap is 3.88 eV. Here k is in the reciprocal axes of the conventional cell."]}, "run_times": {"this_calculation": ["B3LYP single point with band energies (24 atoms, 16 k-points, bands at 4 k-points): 29 s on 16 vCPUs (AMD EPYC)."]}}